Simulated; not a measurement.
{"formula": "V2WRh9", "space_group": "P4/mmm", "property": "plasma frequency and Fermi velocity", "method": {"name": "r²SCAN", "program": "The DFT code and BoltzTraP2 26.3.1", "known_error": "In our tests on 28 metals, its plasma frequencies missed the measured ones by 13% in the median and were mostly too high, most of all in the magnets Fe and FeSn, at 1.7 and 2.6 times the measured."}, "notes": ["BoltzTraP2 interpolated the bands from 5525 irreducible k-points. The sums over the Fermi surface are at 300 K, without spin–orbit coupling. The plasma frequency is Drude's, unscreened. All electrons are taken to have one mean free path λ, which isn't calculated. Correlations that make electrons heavier are left out."], "values": {"plasma_frequency_eV": 5.29, "rms_fermi_velocity_1e5_m_per_s": 5.23, "resistivity_times_mean_free_path_1e-16_ohm_m2": 9.71, "lowest_plasma_frequency_eV": 4.97, "highest_plasma_frequency_eV": 5.45, "resistivity_times_mean_free_path_along_best_axis_1e-16_ohm_m2": 9.24, "resistivity_times_mean_free_path_along_worst_axis_1e-16_ohm_m2": 10.8}, "structure": {"cell": {"a": 3.797, "c": 11.375}, "sites": [["V", "2g", 0, 0, 0.3373], ["W", "1a", 0, 0, 0], ["Rh", "1c", 0.5, 0.5, 0], ["Rh", "2e", 0, 0.5, 0.5], ["Rh", "2h", 0.5, 0.5, 0.3339], ["Rh", "4i", 0, 0.5, 0.1682]], "relaxed_in": "r²SCAN", "starting_structure": "a calculated one from the Alexandria database"}, "ground_state": {"method": "r²SCAN", "program": "dft", "energy_above_hull_meV_per_atom": 20, "magnetic_order": "none"}, "notes_on_the_results": {"notes": ["The plasma frequency is 5.45 eV in the ab plane and 4.97 along c, with a root mean square of 5.29. On their own k-mesh, these sums have 0.54 states per eV and atom at the Fermi level.", "The resistivity times λ is 9.24 × 10⁻¹⁶ Ω m² in the ab plane and 10.8 along c, with a harmonic mean of 9.71."]}, "run_times": {"this_property": ["r²SCAN single point with band energies (12 atoms, 288 k-points, bands at 56 k-points): 31 s on 4 vCPUs (Intel Xeon).", "r²SCAN single point with band energies, 19 runs (12 atoms, 288 k-points): from 8 s (bands at 126 k-points) to 49 s (bands at 684 k-points) on 16 vCPUs, summing to 7.9 min.", "BoltzTraP2, band interpolation and Boltzmann transport, 5 runs (12 atoms): from 4 s (16 bands, 56 irreducible k-points) to 33 s (17 bands, 2,052 irreducible k-points) on 4 vCPUs (AMD EPYC), summing to 57 s.", "BoltzTraP2, band interpolation and Boltzmann transport (12 atoms, 17 bands, 5,525 irreducible k-points): 2.3 min on 32 vCPUs (Intel Xeon).", "Together these used 3.4 vCPU-hours."]}}